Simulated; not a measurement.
{"formula": "Ag2AuGa", "space_group": "Pnma", "property": "electric field gradients and quadrupole couplings", "method": {"name": "r²SCAN", "program": "dft", "known_error": "These runs use's own PAW data, which differ from the ground state's."}, "notes": ["The gradients are for atoms at rest. Vzz is the tensor's principal value of largest size. A coupling is the size of eQVzz/h, for the isotope's tabulated quadrupole moment Q (Stone, IAEA, INDC(NDS)-0833, 2021).", "Spin–orbit coupling is left out, which can move the gradients at and beside Au. In our tests it moved some heavy elements' by next to nothing, and Bi's in Bi₂Se₃ by over half."], "caution": "Some of these results are doubtful; see the notes after them.", "values": {"sites": {"Ag": {"Vzz_1e21_V_per_m2": -3.54, "asymmetry": 0.74}, "Au": {"Vzz_1e21_V_per_m2": 20.4, "asymmetry": 0.26, "Vzz_axis": "along a (towards a neighbouring Ga)", "isotope": "197Au", "quadrupole_coupling_size_MHz": 270, "highest_NQR_line_MHz": 136}, "Ga": {"Vzz_1e21_V_per_m2": -8.35, "asymmetry": 0.78, "isotope": "69Ga", "quadrupole_coupling_size_MHz": 34.5, "highest_NQR_line_MHz": 18.9}}}, "structure": {"cell": {"a": 5.839, "b": 9.399, "c": 5.143}, "sites": [["Ag", "8d", 0.1242, 0.0161, 0.2504], ["Au", "4c", 0.3634, 0.25, 0.0164], ["Ga", "4c", 0.4009, 0.25, 0.5207]], "relaxed_in": "r²SCAN", "starting_structure": "a calculated one from the Alexandria database"}, "ground_state": {"method": "r²SCAN", "program": "dft", "energy_above_hull_meV_per_atom": 47, "magnetic_order": "none"}, "notes_on_the_results": {"notes": ["By Löwdin's projections in the DFT code, Au's d orbitals hold 9.66 electrons, and dxy + dx²−y² − (dxz + dyz)/2 − dz² is −0.01, with z along the axis of Vzz. These counts move charge from anions to cations, so they compare only between sites with like neighbours, and to about 0.03 electron. A positive imbalance makes Vzz more positive, but uneven p orbitals, which aren't counted, often outweigh it.", "The gradient at Au is less sure than the known error says. Those of linear gold(I) were 11 to 38% too small, and those of square-planar gold(III) up to 1.9 mm/s off, most of all where the measured one is near zero.", "At Ag and Ga, a coarser mesh of k-points may change the gradient by up to a quarter, or by 0.04 × 10²¹ V/m² where it is small."]}, "run_times": {"this_property": ["r²SCAN single point with electric field gradients (16 atoms, 640 k-points): 1.9 min on 4 vCPUs (Intel Xeon).", "r²SCAN single point with electric field gradients on a coarser k-mesh as a check (16 atoms, 300 k-points): 56 s on 4 vCPUs (Intel Xeon).", "r²SCAN single point (16 atoms, 336 k-points): 52 s on 16 vCPUs (Intel Xeon).", "Together these used 25 vCPU-minutes."]}}